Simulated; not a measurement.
{"formula": "La2Cu4GaAl", "space_group": "P-3m1", "property": "plasma frequency and Fermi velocity", "method": {"name": "r²SCAN", "program": "The DFT code and BoltzTraP2 26.3.1", "known_error": "In our tests on 28 metals, its plasma frequencies missed the measured ones by 13% in the median and were mostly too high, most of all in the magnets Fe and FeSn, at 1.7 and 2.6 times the measured."}, "notes": ["BoltzTraP2 interpolated the bands from 362 irreducible k-points. The sums over the Fermi surface are at 300 K, without spin–orbit coupling. The plasma frequency is Drude's, unscreened. All electrons are taken to have one mean free path λ, which isn't calculated. Correlations that make electrons heavier are left out."], "structure": {"cell": {"a": 4.241, "c": 10.108}, "sites": [["La", "2d", "1/3", "2/3", 0.2495], ["Cu", "2d", "1/3", "2/3", 0.5444], ["Cu", "2d", "1/3", "2/3", 0.9541], ["Ga", "1a", 0, 0, 0], ["Al", "1b", 0, 0, 0.5]], "relaxed_in": "r²SCAN", "starting_structure": "a calculated one from the Open Quantum Materials Database"}, "values": {"plasma_frequency_eV": 4.22, "rms_fermi_velocity_1e5_m_per_s": 4.38, "resistivity_times_mean_free_path_1e-16_ohm_m2": 14.5, "lowest_plasma_frequency_eV": 3.15, "highest_plasma_frequency_eV": 4.66, "resistivity_times_mean_free_path_along_best_axis_1e-16_ohm_m2": 13.6, "resistivity_times_mean_free_path_along_worst_axis_1e-16_ohm_m2": 16.7}, "ground_state": {"method": "r²SCAN", "program": "dft", "energy_above_hull_meV_per_atom": 38, "magnetic_order": "none"}, "notes_on_the_results": {"notes": ["The plasma frequency is 4.66 eV in the ab plane and 3.15 along c, with a root mean square of 4.22. On their own k-mesh, these sums have 0.70 states per eV and atom at the Fermi level.", "The resistivity times λ is 13.6 × 10⁻¹⁶ Ω m² in the ab plane and 16.7 along c, with a harmonic mean of 14.5."]}, "run_times": {"this_property": ["r²SCAN single point with band energies (8 atoms, 324 k-points, bands at 68 k-points): 19 s on 4 vCPUs (AMD EPYC).", "r²SCAN single point with band energies, 4 runs (8 atoms, 324 k-points): from 9 s (bands at 362 k-points) to 13 s (bands at 320 k-points) on 16 vCPUs (AMD EPYC), summing to 45 s.", "BoltzTraP2, band interpolation and Boltzmann transport, 3 runs (8 atoms, 6 bands): from 8 s (68 irreducible k-points) to 9 s (168 irreducible k-points) on 4 vCPUs (AMD EPYC), summing to 25 s.", "Together these used 15 vCPU-minutes."]}}